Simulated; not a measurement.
{"formula": "Pd5PtAl2", "space_group": "Pbam", "property": "orbital make-up of the electronic states", "method": {"name": "r²SCAN, with Löwdin's projections of the states", "program": "our DFT code", "known_error": "In our tests on 61 crystals, our DFT code and VASP agreed within 0.05 eV on a centre and 1 point on a share nine times in ten, but another choice of orbitals often changes a share by 10 to 60% of itself, and typically moves a centre by 0.1 eV, or by 0.3 for an early metal's d and 0.7 for a metal's p."}, "notes": ["Our DFT code projects the states on free atoms' orbitals, made orthogonal by Löwdin's method, and our own script averages over energy, so counts and shares are approximate.", "A shell's centre is the mean energy of the middle 80% of its filled states, over all its element's atoms, and its marks are the means around their 10% and 90% points. Its count includes its share of the bonds, so a formally empty shell has one too.", "Energies are from the Fermi level, and states are counted down to −12 eV, or −17 for Al 3p. A shell may have gaps between its marks, so its centre is a mean and needn't be a level. Weight in a distant band can pull a mark far out, and the centre too.", "Densities of states are of both spins, and are converged to about 5%, except beside narrow peaks and in dips. Those at the Fermi level are averaged over about 0.1 eV, so beside a steep edge they take in its tail.", "The rest of the states lies in shells that aren't named, such as most elements' outer s, or in no orbital, as between the atoms. Most metals' empty p shells aren't projected on, so their neighbours' counts and shares take in part of that weight.", "These states are calculated without spin–orbit coupling, which would split Pt 5d."], "structure": {"cell": {"a": 5.484, "b": 10.971, "c": 3.865}, "sites": [["Pd", "2a", 0, 0, 0], ["Pd", "4g", 0.0046, 0.2492, 0], ["Pd", "4h", 0.247, 0.8733, 0.5], ["Pt", "2c", 0, 0.5, 0], ["Al", "4h", 0.2455, 0.6229, 0.5]], "relaxed_in": "r²SCAN", "starting_structure": "a calculated one from the Alexandria database"}, "values": {"filled_shells": {"Pd 4d": {"electrons_per_atom": 9.3, "centre_eV": -2.91, "lower_mark_eV": -5.0, "upper_mark_eV": -0.9}, "Pt 5d": {"electrons_per_atom": 9.0, "centre_eV": -3.21, "lower_mark_eV": -5.3, "upper_mark_eV": -0.9}, "Al 3p": {"electrons_per_atom": 1.9, "centre_eV": -4.1, "lower_mark_eV": -6.4, "upper_mark_eV": -1.3}}, "states_at_the_fermi_level_per_eV_per_atom": 0.75, "mean_states_per_eV_per_atom_in_ranges_from_the_fermi_level": {"−1.5 to 0 eV": 1.07, "−0.3 to 0 eV": 0.94, "0 to 0.3 eV": 0.56, "0 to 1.5 eV": 0.24}, "shares_at_the_fermi_level_percent": {"Pd 4d": 63, "Pt 5d": 15, "Al 3p": 4, "the rest": 17}, "states_at_the_fermi_level_per_eV_per_atom_of_its_element": {"Pd 4d": 0.76, "Pt 5d": 0.91, "Al 3p": 0.13}}, "ground_state": {"method": "r²SCAN", "program": "our DFT code", "energy_above_hull_meV_per_atom": 50, "magnetic_order": "none"}, "notes_on_the_results": {"notes": ["Within 1.5 eV of the Fermi level the density of states, per eV and atom and averaged over about 0.1 eV, is highest (1.66) at −1.30 eV. Within 1.5 eV of the Fermi level it is lowest (0.092) at +1.00 eV."]}, "run_times": {"this_property": ["Our DFT code, r²SCAN single point with density of states (16 atoms, 252 k-points, 1,224-point k-mesh for the density of states): 30 s on 16 vCPUs (AMD EPYC)."]}}